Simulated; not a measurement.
{"formula": "LiCa2CuN2", "space_group": "P4_2/mnm", "property": "band gap", "method": {"name": "HSE06, without phonons or spin–orbit coupling, but for the values that name the coupling", "program": "dft", "known_error": "In our tests on 80 compounds of Cu or Ag, HSE06 missed the measured gap by 0.35 eV on average, and was usually too narrow."}, "structure": {"cell": {"a": 5.262, "c": 6.592}, "sites": [["Li", "2a", 0, 0, 0], ["Ca", "4d", 0, 0.5, 0.25], ["Cu", "2b", 0, 0, 0.5], ["N", "4f", 0.2524, 0.2524, 0]], "relaxed_in": "r²SCAN", "starting_structure": "a calculated one from the Materials Project"}, "values": {"band_gap_eV": 2.12, "gap_type": "direct", "valence_top_at": "Γ", "conduction_bottom_at": "Γ", "least_direct_gap_eV": 2.12, "band_gap_with_spin_orbit_eV": 2.09}, "ground_state": {"method": "r²SCAN", "program": "dft", "energy_above_hull_meV_per_atom": 0, "band_gap_eV": 1.29, "magnetic_order": "none"}, "notes_on_the_results": {"notes": ["The gap with spin–orbit coupling is HSE06's, less the 0.03 eV that the coupling takes from the gap in r²SCAN on this structure."]}, "run_times": {"this_property": ["HSE06 single point with band energies (12 atoms, 100 k-points, bands at 4 k-points): 18 s on 16 vCPUs (AMD EPYC).", "r²SCAN+SOC single point with band energies (12 atoms, 54 k-points, with a search for the band edges over many further k-points): 8 s on 16 vCPUs (AMD EPYC).", "Together these used 6.9 vCPU-minutes.", "Of these, the runs added for a study of the band edges with spin–orbit coupling (methods run: r²SCAN+SOC) used 2.1 vCPU-minutes.", "A calculation may also rest on runs that weren't added for it."]}}